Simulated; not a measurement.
{"formula": "CsLi2CeBr6", "space_group": "R-3", "property": "electric field gradients and quadrupole couplings", "method": {"name": "r²SCAN+U (U = 1 eV on Ce)", "program": "dft", "known_error": "In our tests on 74 crystals, none a known magnet or with a U, 83 quadrupole couplings lay typically 10% from the measured ones, but small ones can be far off, and in four salts with nearly degenerate d orbitals Fe's Mössbauer splittings were mostly 1.6 to 3 times too large."}, "notes": ["The gradients are for atoms at rest. Vzz is the tensor's principal value of largest size. A coupling is the size of eQVzz/h, for the isotope's tabulated quadrupole moment Q (Stone, IAEA, INDC(NDS)-0833, 2021).", "Spin–orbit coupling is left out, which can move the gradients at and beside Ce. In our tests it moved some heavy elements' by next to nothing, and Bi's in Bi₂Se₃ by over half.", "The gradients are those of the magnetic state, whose order, uneven filling of the orbitals or slight distortion can give a site a gradient or an asymmetry that the structure's symmetry forbids. Where it makes a site's atoms differ, the largest is given. An NQR line leaves out the hyperfine field of that order, which would split it.", "The remaining notes are on the crystal's structure and ground state.", "In our tests on UO₂, CeO₂ and CeF₃, the gap in r²SCAN+U was about 1 to 3 eV too narrow (against the measured gaps in Chen and Kaltsoyannis, J. Phys. Chem. C 126, 11426, 2022; Lukens et al., Chemical Science, 2023; and Itoh et al., Journal of Luminescence, 2009).", "r²SCAN+U can choose the wrong magnetic order, or give one to a crystal that really has none."], "caution": "The crystal's structure or ground state is in some doubt; see the notes after the results.", "structure": {"cell": {"a": 7.099, "c": 26.252}, "sites": [["Cs", "3a", 0, 0, 0], ["Li", "6c", 0, 0, 0.1697], ["Ce", "3b", 0, 0, 0.5], ["Br", "18f", 0.0014, 0.3474, 0.4403]], "relaxed_in": "r²SCAN+U (U = 1 eV on Ce)", "starting_structure": "a calculated one from the Alexandria database"}, "values": {"sites": {"Cs": {"Vzz_1e21_V_per_m2": -7.05, "asymmetry": 0.0, "isotope": "133Cs", "quadrupole_coupling_size_MHz": 0.585, "highest_NQR_line_MHz": 0.125}, "Li": {"Vzz_1e21_V_per_m2": 0.0}, "Ce": {"Vzz_1e21_V_per_m2": null}, "Br": {"Vzz_1e21_V_per_m2": 3.16, "asymmetry": 0.4, "Vzz_axis": "at 80° to its shortest bond (to Li)", "isotope": "79Br", "quadrupole_coupling_size_MHz": 23.6, "highest_NQR_line_MHz": 12.1}}}, "ground_state": {"method": "r²SCAN+U", "program": "dft", "energy_above_hull_meV_per_atom": 32, "magnetic_order": "ferromagnetic", "kind_of_order_is_decided_in_this_method": false}, "notes_on_the_results": {"notes": ["In 10²¹ V/m², Vzz comes out as +3.9 (asymmetry 0.00) at Ce. That isn't given as a value, since the f shell may be partly filled, and this calculation can't be relied on for which of its orbitals are filled.", "By Löwdin's projections, Br's p orbital along the axis of Vzz holds 1.78 electrons, and the two across it 1.87 each on average. These counts move charge from anions to cations, so they compare only between sites with like neighbours, and to about 0.03 electron. In our tests an imbalance of under 0.2 electron followed the gradient poorly.", "At Li, Vzz is under 0.005 in size, and is counted as zero.", "The remaining notes are on the crystal's structure and ground state.", "The magnetic order is undecided, since the lowest states are too close to rank with confidence. The spins lie 7.1 Å or more apart and hardly couple, so they would be paramagnetic at all but the lowest temperatures.", "The electrons with a U may settle in several states, and this is the lowest that a search found in this cell."]}, "run_times": {"this_property": ["r²SCAN+U single point with electric field gradients (10 atoms, 128 k-points, spin-polarised): 18 s on 16 vCPUs (Intel Xeon).", "r²SCAN+U single point (10 atoms, 128 k-points, spin-polarised): 18 s on 16 vCPUs (AMD EPYC).", "Together these used 9.6 vCPU-minutes."]}}